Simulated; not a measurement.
{"formula": "CdTe", "space_group": "F-43m", "property": "piezoelectric response", "method": {"name": "r²SCAN+rVV10, from the Berry phases and stresses of strained cells, the Born charges and the vibrations at Γ, at 0 K, with the response to a field in r²SCAN", "program": "dft", "known_error": "In our tests of r²SCAN on three crystals like wurtzite, d₃₃ was 2 to 20% from the measured one, and a soft crystal's coefficients, or those whose electrons' and atoms' parts largely cancel, can be much further off."}, "notes": ["The coefficients are the independent ones of one domain, in Voigt's notation, with x along a and y in the plane of a and b. e is for a held strain, and d for a free crystal.", "The values leave out spin–orbit coupling.", "The remaining notes are on the crystal's structure and ground state.", "Without spin–orbit coupling, a narrow gap in r²SCAN+rVV10 of a compound of Sb, Te, Hg or Tl can be too wide as well as too narrow.", "With spin–orbit coupling a gap in r²SCAN+rVV10 is usually too narrow, so it needn't be nearer the real one than the gap without."], "caution": "Some of these results are doubtful; see the notes after them.", "structure": {"cell": {"a": 6.52}, "sites": [["Cd", "4a", 0, 0, 0], ["Te", "4c", 0.25, 0.25, 0.25]], "relaxed_in": "r²SCAN+rVV10", "starting_structure": "a measured one from the Crystallography Open Database"}, "values": {"largest_longitudinal_e_C_per_m2": 0.1, "largest_longitudinal_d_pC_per_N": 2.6, "largest_shear_d_pC_per_N": 4.5, "size_of_hydrostatic_d_pC_per_N": 0.0, "largest_longitudinal_g_mV_m_per_N": 27.9, "largest_thickness_coupling_k2_percent": 0.2, "largest_shear_thickness_coupling_k2_percent": 0.4, "largest_clamped_film_e31f_C_per_m2": 0.09, "largest_harvesting_figure_GPa": 0.1, "e_C_per_m2": {"e14": 0.09}, "d_pC_per_N": {"d14": 4.5}, "elastic_constants_GPa": {"C11": 53.2, "C12": 37.3, "C44": 19.4}}, "measured": ["Measured: C11 53.8 GPa (single crystal, 300 K).", "Measured: C11 56.2 GPa (zinc blende, 77 K).", "Measured: C11 52.5 GPa.", "Measured: C12 36.8 GPa (cubic, single crystal).", "Measured: C12 36.5 GPa (cubic, single crystal, 300 K, ultrasonic or resonance frequency).", "Measured: C44 20 GPa (single crystal).", "Measured: C44 19.9 GPa (cubic, single crystal).", "Measured: C44 20.61 GPa (zinc blende, 77 K).", "Measured: piezoelectric coefficient d14 1.68 pC/N (zincblende).", "Measured: piezoelectric coefficient d14 1.68 pC/N (sphalerite, single crystal, 77 K).", "Measured: piezoelectric coefficient e14 0.034 C/m² (sphalerite).", "Measured: piezoelectric coefficient e14 0.0335 C/m² (zincblende, 77 K).", "Measured: piezoelectric coefficient e14 0.034 C/m² (sphalerite, single crystal, 77 K)."], "ground_state": {"method": "r²SCAN+rVV10", "program": "dft", "energy_above_hull_meV_per_atom": 0, "magnetic_order": "none"}, "notes_on_the_results": {"notes": ["The longitudinal e is largest in size along [111], at +0.10 C/m². Of that, −0.71 comes from the electrons with the atoms held, and +0.81 from the atoms' shifts, which follow the vibration at 140 cm⁻¹ (53% Cd and 47% Te, by kinetic energy).", "A plate's most nearly longitudinal thickness vibration has a coupling k² of up to 0.2%, with the plate's normal along [111]. Along it, the static permittivity with the cell held is 10.5, and the stiffness against stretching is 68 GPa. A shear thickness vibration's k² is up to 0.4%, with the normal along [110].", "In a film that its substrate holds in the plane, the transverse coefficient e₃₁,f, which is the charge on its faces for a stretch in the plane, is up to 0.09 C/m² in size, with the film's normal along [111]. The harvesting figure e₃₁,f²/ε is up to 0.1 GPa, with the normal along [111], where the film's relative permittivity is 10.5.", "In size, the largest longitudinal d is 2.6 pC/N, along [111]. The largest voltage coefficient g of a plate with electrodes on its faces, which is d over the free crystal's permittivity, both along its normal, is 27.9 mV m/N, along [111]. The largest shear coefficient of any cut is 4.5 pC/N in size, with the field along [001], and the shear in the plane normal to the field. The crystal isn't polar, so an equal pressure on all sides gives no polarisation.", "The electrons' and the atoms' parts largely cancel, so e and the figures that follow from it are rough."]}, "run_times": {"this_property": ["r²SCAN+rVV10 finite-difference Γ-point phonons with their ground state (2 atoms, 7×7×7 k-mesh): 24 s on 4 vCPUs (Intel Xeon).", "r²SCAN DFPT permittivity and Born charges with their ground state (2 atoms, 7×7×7 k-mesh, 10×10×10 k-mesh for the field's response in a reduced basis): 59 s on 4 vCPUs (Intel Xeon).", "r²SCAN+rVV10 single point with Berry-phase polarisation, 3 runs (2 atoms, 7×7×7 k-mesh): 8 to 21 s each on 4 vCPUs (AMD EPYC), summing to 49 s.", "Together these used 8.8 vCPU-minutes."]}}